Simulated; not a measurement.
{"material": "amorphous B₀.₉Si₀.₁O₁.₅₅ on GaN", "family": "amorphous insulators on GaN and silicon carbide", "design": {"channel": "GaN", "host": "B", "guest": "Si", "share": 0.1, "nitrogen": 0}, "what": "one cell of amorphous B₀.₉Si₀.₁O₁.₅₅", "formula": "B46O79Si5", "method": "Quenched from the melt with the learned potential PET-MAD, which also gave the vibrations, and relaxed with its cell in r²SCAN (our DFT code). The gap with vibrations is from one snapshot, so its difference from the gap at rest is noisy. A gap is at Γ. It passes over one filled level for every 20 anions, and up to as many empty ones that are spread over fewer than ten atoms. The optical permittivity is from r²SCAN in VASP.", "check_against_measurements": {"summary": "Barriers for holes were compared with 18 photoemission values from three groups, mostly of simple oxides on GaN. A change of insulator within one group's values was 0.63 eV off, against 1.03 eV for predicting no change, but among the metal oxides alone it was hardly better than predicting no change. Barriers for electrons failed the same check (1.6 eV off, no better than no change), and oxynitrides, the interface's own dipole and the other properties are unchecked.", "properties": {"barrier for holes": {"bar": "missed, with an error in a change of 0.63 eV, where 0.5 was allowed and predicting no change gives 1.03", "least_change_taken_as_resolved": "0.65 eV"}}, "failed": {"barrier for electrons": "an error in a change of 1.63 eV, against a bar of 0.50 and 1.60 for predicting no change"}}, "known_limit": "Against 12 measured cases on GaN and SiC, ten of this method's conduction edges were within about 0.8 eV, as often high as low. MgO's was about 3 eV too low, and that of an oxide of Al and Ti 1.5 eV too high. So a change in the barrier for electrons between insulators was no better than predicting none.", "caveats": ["By our own rule, a cell is partly crystallised if its cations' strongest Bragg peak is over half a perfect crystal's. Glassy ones have 0.15 to 0.4 of it, and some lie between.", "The hybrid's gaps of these glasses can miss those of real films by about 2 eV either way. Silica's is 9.9 eV against a measured 8.9 (Afanas'ev and Stesmans, 2000), and MgO's barriers on GaN are 2.3 eV for holes and 0.1 for electrons, against a measured 1.2 and 2.8 (Supardan and colleagues, 2019)."], "quench_ps": 13.8, "partly_crystallised": false, "density_g_cm3": 1.589, "optical_permittivity_zz": 1.91, "gap_ev": {"r2scan": 6.702, "hse06": 7.731, "dielectric_dependent_pbe0": 11.236, "dielectric_dependent_pbe0_with_vibrations": 10.822}, "cations": {"B": {"anions_around": 3.0, "median_bond_angstrom": 1.365}, "Si": {"anions_around": 4.0, "median_bond_angstrom": 1.616}}, "largest_force_left_ev_angstrom": 0.025, "structure_from_learned_potential": {"lattice_angstrom": [[12.405, 0.0, 0.0], [0.0, 12.405, 0.0], [0.0, 0.0, 12.405]], "sites_fractional": [["O", 0.8138, 0.3106, 0.9502], ["B", 0.7641, 0.0379, 0.975], ["B", 0.6526, 0.1951, 0.3114], ["O", 0.4764, 0.3344, 0.806], ["O", 0.2863, 0.2946, 0.7037], ["O", 0.3063, 0.9375, 0.0612], ["O", 0.2045, 0.5616, 0.1299], ["O", 0.0529, 0.4889, 0.5346], ["B", 0.8441, 0.9389, 0.122], ["O", 0.4627, 0.0894, 0.4571], ["B", 0.8675, 0.218, 0.9245], ["O", 0.4037, 0.7429, 0.5235], ["O", 0.336, 0.874, 0.8643], ["B", 0.2333, 0.843, 0.6621], ["O", 0.8753, 0.4229, 0.2311], ["O", 0.854, 0.0215, 0.5736], ["O", 0.0612, 0.7412, 0.1707], ["O", 0.0301, 0.8216, 0.3408], ["B", 0.5893, 0.2691, 0.1396], ["O", 0.962, 0.2296, 0.8686], ["O", 0.0881, 0.2234, 0.7288], ["O", 0.6604, 0.3601, 0.5328], ["Si", 0.3922, 0.8757, 0.9827], ["O", 0.9927, 0.9177, 0.5015], ["O", 0.5992, 0.2636, 0.3786], ["B", 0.5408, 0.2451, 0.8082], ["O", 0.2225, 0.1194, 0.5792], ["O", 0.5066, 0.9384, 0.9879], ["B", 0.2149, 0.6315, 0.3605], ["B", 0.8694, 0.646, 0.4299], ["B", 0.9826, 0.6077, 0.0316], ["B", 0.5739, 0.9832, 0.914], ["O", 0.5608, 0.4954, 0.7381], ["O", 0.7908, 0.7205, 0.4444], ["B", 0.2865, 0.4042, 0.6907], ["O", 0.5796, 0.1963, 0.561], ["B", 0.472, 0.4305, 0.7542], ["B", 0.6577, 0.493, 0.7904], ["O", 0.4149, 0.564, 0.0451], ["B", 0.2262, 0.8863, 0.8511], ["O", 0.3158, 0.3512, 0.2029], ["O", 0.3757, 0.4649, 0.7127], ["B", 0.1345, 0.4253, 0.5698], ["B", 0.4121, 0.0032, 0.4115], ["B", 0.5214, 0.1032, 0.5478], ["O", 0.1927, 0.7269, 0.308], ["O", 0.1803, 0.8492, 0.7585], ["Si", 0.814, 0.0445, 0.3232], ["O", 0.9541, 0.6458, 0.5007], ["B", 0.0955, 0.7651, 0.2725], ["O", 0.4761, 0.4549, 0.1877], ["O", 0.4818, 0.2675, 0.1657], ["O", 0.4747, 0.7109, 0.3211], ["B", 0.2547, 0.0365, 0.6482], ["O", 0.9569, 0.1792, 0.5295], ["B", 0.7308, 0.431, 0.4872], ["B", 0.2988, 0.7098, 0.5278], ["B", 0.2069, 0.9722, 0.0241], ["B", 0.9099, 0.1116, 0.6036], ["B", 0.9684, 0.7743, 0.1162], ["O", 0.8716, 0.5757, 0.3437], ["B", 0.1808, 0.6004, 0.029], ["O", 0.0577, 0.2373, 0.3793], ["O", 0.915, 0.1242, 0.3462], ["O", 0.6423, 0.2502, 0.85], ["O", 0.2525, 0.0802, 0.752], ["O", 0.6658, 0.4567, 0.8945], ["O", 0.1543, 0.0251, 0.2658], ["O", 0.809, 0.0106, 0.1984], ["B", 0.3655, 0.6571, 0.0131], ["B", 0.5285, 0.0509, 0.7366], ["O", 0.6232, 0.3226, 0.0508], ["O", 0.4615, 0.9064, 0.4051], ["O", 0.8287, 0.9408, 0.4015], ["O", 0.705, 0.1086, 0.3553], ["B", 0.612, 0.2712, 0.488], ["O", 0.6595, 0.2131, 0.2031], ["O", 0.1848, 0.5351, 0.3167], ["O", 0.1566, 0.3301, 0.5196], ["O", 0.1978, 0.4583, 0.6532], ["O", 0.9191, 0.8647, 0.1503], ["O", 0.0608, 0.4519, 0.2021], ["O", 0.2796, 0.9345, 0.6189], ["O", 0.4168, 0.7534, 0.0205], ["O", 0.7654, 0.4174, 0.3838], ["B", 0.8092, 0.5297, 0.6522], ["O", 0.6596, 0.0447, 0.9445], ["B", 0.0627, 0.8878, 0.4219], ["O", 0.2381, 0.2828, 0.3569], ["B", 0.2558, 0.2703, 0.2491], ["B", 0.9742, 0.1796, 0.4201], ["O", 0.918, 0.5451, 0.6596], ["O", 0.0807, 0.5954, 0.984], ["B", 0.9777, 0.5608, 0.5666], ["O", 0.3181, 0.0237, 0.3595], ["O", 0.6104, 0.7689, 0.4701], ["O", 0.2628, 0.6314, 0.4586], ["O", 0.521, 0.0286, 0.6288], ["O", 0.8358, 0.1189, 0.9581], ["Si", 0.4858, 0.7825, 0.4315], ["B", 0.1766, 0.0893, 0.1791], ["B", 0.8375, 0.4735, 0.3206], ["O", 0.55, 0.6264, 0.1676], ["B", 0.4225, 0.3585, 0.1825], ["O", 0.7692, 0.5138, 0.5489], ["B", 0.1495, 0.5167, 0.2134], ["B", 0.1489, 0.2831, 0.4199], ["B", 0.9892, 0.1954, 0.7688], ["O", 0.4988, 0.1512, 0.7722], ["O", 0.9159, 0.1366, 0.7103], ["O", 0.2317, 0.7489, 0.6054], ["B", 0.2143, 0.9922, 0.3521], ["B", 0.6891, 0.7277, 0.4045], ["O", 0.8027, 0.9448, 0.0212], ["O", 0.1638, 0.9315, 0.9304], ["B", 0.9565, 0.4669, 0.1695], ["O", 0.9285, 0.5259, 0.0815], ["Si", 0.2075, 0.1928, 0.6918], ["O", 0.1513, 0.0484, 0.0794], ["Si", 0.6869, 0.3362, 0.9391], ["O", 0.2618, 0.6507, 0.9738], ["B", 0.4792, 0.5494, 0.1332], ["B", 0.8897, 0.9551, 0.4926], ["O", 0.1654, 0.9282, 0.427], ["O", 0.5541, 0.9704, 0.8058], ["O", 0.7499, 0.5303, 0.7433], ["B", 0.5627, 0.6761, 0.2634], ["O", 0.6658, 0.6918, 0.3019], ["O", 0.9346, 0.7086, 0.0353], ["O", 0.2175, 0.1906, 0.1845]]}, "structure_after_r2scan": {"lattice_angstrom": [[12.261, -0.153, 0.295], [-0.153, 13.158, -0.225], [0.295, -0.225, 12.33]], "sites_fractional": [["O", 0.7863, 0.2188, 0.9805], ["B", 0.8025, 0.989, 0.9681], ["B", 0.6235, 0.1887, 0.3085], ["O", 0.475, 0.296, 0.8154], ["O", 0.2814, 0.2776, 0.6788], ["O", 0.3483, 0.9637, 0.0574], ["O", 0.2044, 0.6045, 0.1425], ["O", 0.1011, 0.5256, 0.5446], ["B", 0.8384, 0.9242, 0.1453], ["O", 0.438, 0.0767, 0.4509], ["B", 0.8726, 0.1645, 0.9393], ["O", 0.4118, 0.7743, 0.5301], ["O", 0.3575, 0.8947, 0.8573], ["B", 0.2183, 0.8579, 0.666], ["O", 0.8975, 0.4048, 0.2205], ["O", 0.8323, 0.0715, 0.5783], ["O", 0.0148, 0.7225, 0.239], ["O", 0.0042, 0.8393, 0.3895], ["B", 0.5668, 0.2776, 0.1505], ["O", 0.9565, 0.2105, 0.8801], ["O", 0.0733, 0.24, 0.7267], ["O", 0.6792, 0.312, 0.5309], ["Si", 0.4219, 0.8945, 0.9701], ["O", 0.9823, 0.9848, 0.5019], ["O", 0.5737, 0.2519, 0.3844], ["B", 0.5152, 0.2011, 0.8266], ["O", 0.1817, 0.1195, 0.5671], ["O", 0.544, 0.9425, 0.9592], ["B", 0.211, 0.6507, 0.3843], ["B", 0.8576, 0.6074, 0.4163], ["B", 0.9818, 0.6202, 0.0568], ["B", 0.6169, 0.9693, 0.8773], ["O", 0.5917, 0.4229, 0.7314], ["O", 0.7917, 0.6868, 0.4451], ["B", 0.3095, 0.3778, 0.666], ["O", 0.5527, 0.1817, 0.5623], ["B", 0.4919, 0.3755, 0.7483], ["B", 0.6894, 0.4135, 0.7781], ["O", 0.4137, 0.601, 0.0362], ["B", 0.2453, 0.9046, 0.8599], ["O", 0.3051, 0.396, 0.1844], ["O", 0.4087, 0.4153, 0.6952], ["B", 0.1569, 0.4393, 0.5576], ["B", 0.4148, 0.9812, 0.4086], ["B", 0.4952, 0.0924, 0.5422], ["O", 0.156, 0.7378, 0.3666], ["O", 0.1897, 0.868, 0.7739], ["Si", 0.7978, 0.0581, 0.3247], ["O", 0.9568, 0.602, 0.4632], ["B", 0.0586, 0.7654, 0.3309], ["O", 0.4775, 0.4832, 0.1569], ["O", 0.4678, 0.3089, 0.1913], ["O", 0.4828, 0.7221, 0.3244], ["B", 0.2066, 0.0406, 0.6345], ["O", 0.9289, 0.2214, 0.52], ["B", 0.7471, 0.3803, 0.4791], ["B", 0.3085, 0.7326, 0.5356], ["B", 0.244, 0.9924, 0.036], ["B", 0.8828, 0.1629, 0.6006], ["B", 0.9392, 0.7616, 0.1711], ["O", 0.8332, 0.5398, 0.3342], ["B", 0.1817, 0.6402, 0.0435], ["O", 0.0471, 0.2466, 0.3652], ["O", 0.8936, 0.1433, 0.3437], ["O", 0.6005, 0.1854, 0.8906], ["O", 0.2166, 0.0851, 0.7381], ["O", 0.7018, 0.365, 0.8716], ["O", 0.2494, 0.0942, 0.2812], ["O", 0.8075, 0.0101, 0.2031], ["B", 0.3713, 0.692, 0.0113], ["B", 0.5171, 0.0371, 0.724], ["O", 0.6106, 0.3161, 0.057], ["O", 0.4958, 0.9118, 0.402], ["O", 0.812, 0.9728, 0.4148], ["O", 0.6808, 0.11, 0.3454], ["B", 0.601, 0.2471, 0.4906], ["O", 0.6204, 0.2035, 0.2003], ["O", 0.1956, 0.5631, 0.3252], ["O", 0.1253, 0.3493, 0.5071], ["O", 0.2427, 0.4455, 0.6234], ["O", 0.8926, 0.8521, 0.1971], ["O", 0.0744, 0.4771, 0.2123], ["O", 0.2187, 0.9422, 0.6019], ["O", 0.4336, 0.7788, 0.0079], ["O", 0.7784, 0.3682, 0.3713], ["B", 0.8297, 0.4822, 0.6378], ["O", 0.7241, 0.9869, 0.8938], ["B", 0.0405, 0.9332, 0.4199], ["O", 0.2178, 0.3286, 0.3375], ["B", 0.248, 0.3145, 0.2304], ["B", 0.9549, 0.203, 0.4109], ["O", 0.9304, 0.5278, 0.6379], ["O", 0.0808, 0.6327, 0.0027], ["B", 0.9946, 0.5514, 0.5474], ["O", 0.3139, 0.9557, 0.3742], ["O", 0.6237, 0.7689, 0.4695], ["O", 0.2835, 0.6546, 0.4641], ["O", 0.4953, 0.0183, 0.6169], ["O", 0.8806, 0.0649, 0.9635], ["Si", 0.5017, 0.7942, 0.433], ["B", 0.222, 0.1286, 0.184], ["B", 0.8375, 0.438, 0.3094], ["O", 0.5517, 0.6477, 0.1594], ["B", 0.4158, 0.3979, 0.1738], ["O", 0.7891, 0.4608, 0.537], ["B", 0.157, 0.5486, 0.2237], ["B", 0.1292, 0.3075, 0.4041], ["B", 0.9717, 0.2155, 0.7712], ["O", 0.4681, 0.1209, 0.7732], ["O", 0.885, 0.1958, 0.7071], ["O", 0.2363, 0.7655, 0.6163], ["B", 0.2288, 0.0108, 0.3421], ["B", 0.6961, 0.7151, 0.4036], ["O", 0.8122, 0.913, 0.0396], ["O", 0.1914, 0.9493, 0.9489], ["B", 0.9728, 0.471, 0.1716], ["O", 0.9412, 0.528, 0.0894], ["Si", 0.1857, 0.193, 0.6803], ["O", 0.1925, 0.0642, 0.0997], ["Si", 0.6766, 0.2723, 0.9502], ["O", 0.2627, 0.6932, 0.9878], ["B", 0.4792, 0.5785, 0.1178], ["B", 0.874, 0.0052, 0.4997], ["O", 0.1244, 0.9807, 0.3655], ["O", 0.5842, 0.9756, 0.7729], ["O", 0.7815, 0.4588, 0.7342], ["B", 0.5689, 0.6856, 0.2605], ["O", 0.6731, 0.6884, 0.2979], ["O", 0.9199, 0.7049, 0.08], ["O", 0.227, 0.2306, 0.1662]]}, "run_times": ["r²SCAN and HSE06 on the channel's crystal in our DFT code (4 atoms): 11 s on 16 vCPUs (Intel Xeon).", "melt, quench and vibrations of the glass with PET-MAD, 6 runs (130 atoms): 2,673 to 3,858 s each on 4 vCPUs (AMD EPYC).", "r²SCAN relaxation of the glass in our DFT code, 6 runs (130 atoms): 301 to 851 s each on 16 vCPUs (AMD EPYC).", "levels of the glass in our DFT code, once with HSE06 and twice with dielectric-dependent PBE0, 6 runs (130 atoms): 257 to 444 s each on 16 vCPUs (AMD EPYC).", "melt and quench of the insulator on the channel with PET-MAD, 10 runs (312 atoms): 668 to 2,491 s each on 16 vCPUs (AMD EPYC, Intel Xeon).", "r²SCAN relaxation of the stack in our DFT code, 10 runs (402 atoms): 448 to 689 s each on 16 vCPUs (AMD EPYC, Intel Xeon)."]}